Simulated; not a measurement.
{"formula": "Ag4B9Se9", "space_group": "P-1", "property": "refractive index and optical absorption", "method": {"name": "r²SCAN by independent particles, moved to HSE06's gap, without excitons, local fields, phonons or spin–orbit coupling", "program": "dft", "known_error": "In our tests on 54 crystals with direct gaps over 1.2 eV, it missed the refractive index measured below the gap by 3% on average, while Abbe numbers were about a quarter too high, and absorption near the edge was often only half the measured."}, "notes": ["The onsets share the error of HSE06's gap. In our tests on 80 compounds of Cu or Ag, HSE06 missed the measured gap by 0.35 eV on average, and was usually too narrow.", "The remaining notes are on the crystal's structure and ground state.", "r²SCAN puts Cu's and Ag's filled d levels too high, so such a compound's gap is typically 0.6 to 1.1 eV too narrow, and can close."], "caution": "Some of these results are doubtful; see the notes after them.", "values": {"refractive_index_at_long_wavelengths": 2.4, "electronic_permittivity": 5.76, "refractive_index_at_589_nm": 2.64, "refractive_index_at_589_nm_by_polarisation": {"at 47° from a": 2.51, "at 43° from a": 2.65, "at 27° from c": 2.75}, "birefringence_at_long_wavelengths": 0.162, "birefringence_at_589_nm": 0.241, "abbe_number": null, "onset_of_direct_absorption_at_1_per_μm_eV": 2.19, "onset_above_band_gap_eV": 0.46, "onset_of_direct_absorption_at_10_per_μm_eV": 3.08, "direct_absorption_at_589_nm_per_μm": 0.64, "efficiency_of_an_ideal_solar_cell_0.5_μm_thick_by_direct_absorption_percent": 14.5}, "structure": {"cell": {"a": 9.585, "b": 9.682, "c": 9.979, "alpha": 80.87, "beta": 84.36, "gamma": 86.18}, "sites": [["Ag", "2i", 0.0521, 0.4051, 0.1024], ["Ag", "2i", 0.391, 0.6179, 0.4934], ["Ag", "2i", 0.3922, 0.6076, 0.0501], ["Ag", "2i", 0.4001, 0.9117, 0.9065], ["B", "2i", 0.0491, 0.829, 0.5349], ["B", "2i", 0.0572, 0.9171, 0.3646], ["B", "2i", 0.0816, 0.9496, 0.644], ["B", "2i", 0.0927, 0.0939, 0.3715], ["B", "2i", 0.1092, 0.1153, 0.5423], ["B", "2i", 0.1666, 0.6631, 0.7748], ["B", "2i", 0.1728, 0.9569, 0.4806], ["B", "2i", 0.2959, 0.3107, 0.3684], ["B", "2i", 0.3442, 0.8483, 0.2568], ["Se", "2i", 0.1126, 0.6291, 0.5967], ["Se", "2i", 0.1545, 0.8314, 0.2079], ["Se", "2i", 0.1661, 0.8578, 0.8145], ["Se", "2i", 0.2198, 0.2117, 0.2332], ["Se", "2i", 0.2367, 0.5022, 0.8992], ["Se", "2i", 0.2444, 0.258, 0.5617], ["Se", "2i", 0.3756, 0.904, 0.4325], ["Se", "2i", 0.4313, 0.4502, 0.3031], ["Se", "2i", 0.488, 0.1845, 0.8655]], "relaxed_in": "r²SCAN", "starting_structure": "a guess, made by putting other elements into another crystal's structure, and relaxing or resizing it with learned potentials"}, "ground_state": {"method": "r²SCAN", "program": "dft", "energy_above_hull_meV_per_atom": 0, "magnetic_order": "none"}, "notes_on_the_results": {"notes": ["Every transition is moved up by 0.57 eV, which makes the least direct gap 2.06 eV, as in HSE06. The band gap in HSE06 is 1.73 eV, and without phonons nothing is absorbed between the two.", "The transition across r²SCAN's least direct gap, at Γ, is weak: its Kane energy 2|p|²/m is 0.19 eV, as a mean over polarisations. The first transition at that point whose mean Kane energy is 1 eV or more lies 1.03 eV higher.", "Some polarisation reaches 1 per μm at 2.07 eV, and at 2.51 eV all of them do, a spread of 0.44 eV. The first polarisation lies at 26° from b and the last perpendicular to the bc plane, 74° apart.", "Up to 9 eV, the mean ε₂, smoothed by 0.1 eV, has a peak of 6.7 at 7.0 eV.", "Light of 589 nm lies above the direct gap, so the index there is the real part of a complex one, which we haven't tested and which can change fast with the wavelength. The mean index rises by 0.2019 from 656 to 486 nm, for an Abbe number of 8.1, which doesn't count, since the crystal absorbs at or near those wavelengths.", "Sunlight (AM1.5G) offers 21.5 mA/cm² above the band gap of 1.73 eV, of which a film 500 nm thick on a mirror, with no reflection at its front, absorbs 11.1 by direct transitions. With only the radiative loss of a perfect absorber with that gap, a film's efficiency would be 14.5%. With so indirect a gap a real film also absorbs with a phonon's help, as silicon does, and could be far more efficient.", "The remaining notes are on the crystal's structure and ground state.", "The crystal's relaxation began in space group P1 with 44 atoms in the primitive cell, and ended within 0.03 Å of the higher symmetry of space group P-1."]}, "run_times": {"this_property": ["HSE06 single point with band energies (44 atoms, 8 k-points, bands at 4 k-points): 63 s on 32 vCPUs (AMD EPYC).", "r²SCAN single point with independent-particle optics (44 atoms, 3×3×3 k-mesh, 419 bands, k·p interpolation between the k-points): 2.5 min on 16 vCPUs (AMD EPYC).", "r²SCAN single point with independent-particle optics (44 atoms, 3×3×3 k-mesh, 1 k-point for the optics, 61 empty bands): 84 s on 16 vCPUs (AMD EPYC).", "Together these used 95 vCPU-minutes."]}}